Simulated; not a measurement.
{"formula": "Bi6O8S", "space_group": "R-3", "property": "surface energy and band edges", "of": {"face": "(0 1 -1 2)", "termination": "BiO, with O at 1.11 Å beneath it as cut"}, "method": {"name": "r²SCAN on a slab, with HSE06 for the band edges that are marked so", "program": "dft", "known_error": "In our tests on ten faces, ionisation energies were on average 0.4 eV off in HSE06 and 0.8 in r²SCAN, and up to 1.1 and 1.7 too low (MgO), and seven faces' affinities 0.3 and 0.4 eV off on average, and up to 0.9 and 1.2; the surface energy is untested."}, "notes": ["The cut breaks 7.4 Bi–O (2.47 Å) and 3.7 Bi–S (3.04 Å) bonds per nm², for the two new faces together.", "The slab is bare and stoichiometric. A learned potential (PET-OMat) chose its cut and starting positions, from which r²SCAN relaxed it, with its middle held. A reconstruction may have been missed.", "The remaining notes are on the crystal's structure and ground state.", "With spin–orbit coupling a gap in r²SCAN is usually too narrow, so it needn't be nearer the real one than the gap without."], "caution": "Some of these results are doubtful; see the notes after them.", "values": {"surface_energy_J_per_m2": 0.23, "ionisation_energy_eV": 4.82, "electron_affinity_eV": 2.43, "ionisation_energy_hse06_eV": 5.16, "electron_affinity_hse06_eV": 2.26, "gap_at_face_eV": 2.39, "tensile_surface_stress_averaged_over_directions_N_per_m": 0.3, "outer_atoms_move_out_from_slab_middle_A": {"O": -0.29, "Bi": -0.34}}, "structure": {"cell": {"a": 6.885, "c": 20.487}, "sites": [["Bi", "18f", 0.0004, 0.3203, 0.428], ["O", "6c", 0, 0, 0.404], ["O", "18f", 0.0529, 0.6417, 0.8002], ["S", "3a", 0, 0, 0]], "relaxed_in": "r²SCAN", "starting_structure": "a calculated one from the Alexandria database", "slab": {"atoms": 45, "thickness_A": 15.5, "surface_cell": {"a": 6.89, "b": 7.9, "gamma": 90.0}}}, "ground_state": {"method": "r²SCAN", "program": "dft", "energy_above_hull_meV_per_atom": 26, "magnetic_order": "none"}, "notes_on_the_results": {"notes": ["The surface energy isn't converged with thickness: a thinner slab gives 0.29 J/m².", "The surface stress isn't converged with thickness: a thinner slab gives -0.3 N/m.", "The values leave out spin–orbit coupling, which takes the crystal's gap from 2.39 to 2.15 eV, and can move both band edges.", "The remaining notes are on the crystal's structure and ground state.", "The crystal's relaxation moved far from the starting structure.", "Without spin–orbit coupling, a wide gap in r²SCAN of an oxide of Bi is typically within about 10% of the measured edge of absorption."]}, "run_times": {"this_property": ["The learned potential PET-OMat, first guess at the structure, which DFT may not use (15 atoms): 11 s on 4 vCPUs (AMD EPYC).", "The learned potential PET-OMat, screening and relaxations of candidate slabs, 3 runs (at most 128 atoms): from 46 s (1 face) to 5.3 min (14 faces) on 16 vCPUs (Intel Xeon), summing to 7.7 min.", "r²SCAN relaxation in a fixed cell, 5 runs (cell with vacuum): from 38 s (30 atoms, 9 k-points, 9 steps) to 2.5 min (75 atoms, 6 k-points, 9 steps) on 16 vCPUs (Intel Xeon), summing to 6.3 min.", "r²SCAN single point, 6 runs: from 18 s (30 atoms, 9 k-points, cell with vacuum) to 46 s (75 atoms, 6 k-points, cell with vacuum) on 16 vCPUs (Intel Xeon), summing to 2.7 min.", "r²SCAN single point, 3 runs: from 15 s (15 atoms, 42 k-points) to 32 s (30 atoms, 4 k-points, cell with vacuum) on 4 vCPUs (Intel Xeon), summing to 63 s.", "r²SCAN single point with band energies, 2 runs (cell with vacuum): 71 s (45 atoms, 9 k-points, bands at 20 k-points) and 2.4 min (75 atoms, 6 k-points, bands at 17 k-points) on 16 vCPUs (Intel Xeon).", "r²SCAN single point with band energies, 2 runs (15 atoms, bands at 1 k-point): 9 s (25 k-points) and 11 s (50 k-points) on 4 vCPUs (Intel Xeon).", "HSE06 single point with band energies (15 atoms, 50 k-points, bands at 2 k-points): 22 s on 16 vCPUs (AMD EPYC).", "HSE06 single point (30 atoms, 4 k-points, cell with vacuum): 37 s on 16 vCPUs (Intel Xeon).", "Together these used 5.8 vCPU-hours.", "These runs were for 3 cuts of its faces together."]}}